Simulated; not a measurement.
{"formula": "Cs6Au2O", "space_group": "P2_1/c", "property": "magnetic ground state among collinear orders", "method": {"name": "r²SCAN", "program": "dft", "known_error": "On metals with no moment on V to Ni or in an f shell in our tests, it told rightly whether a magnet has a net moment or is an antiferromagnet in 4 of 7, gave moments to 7 of 18 that have no magnetic order, and made weak magnets' moments several times too large. Its competing phases and elements may have used any of our builds. Put on one zero, their energies agreed within 0.13 meV per atom in nine of ten, but about one magnetic run in fifty ended in another state."}, "notes": ["The values with spin–orbit coupling rest on a further run, with no atom moved and the spins started along c. All the others leave it out."], "caution": "Some of these results are doubtful; see the notes after them.", "values": {"magnetic_order": "ferromagnetic", "kind_of_order_is_decided_in_this_method": false, "net_moment_μB_per_formula_unit": 0.72, "magnetisation_T": 0.019, "spin_polarisation_at_fermi_level_percent": -21, "with_spin_orbit": {"net_spin_moment_μB_per_formula_unit": 0.66}, "without_it_on_the_same_k_points": {"net_spin_moment_μB_per_formula_unit": 0.64}, "list_of_orders": [{"order": "parallel spins", "energy_meV_per_magnetic_atom": 0}, {"order": "no moments", "energy_meV_per_magnetic_atom": 12.0}]}, "structure": {"cell": {"a": 8.317, "b": 9.371, "c": 13.923, "beta": 124.64}, "sites": [["Cs", "4e", 0.1212, 0.0359, 0.2342], ["Cs", "4e", 0.2017, 0.7212, 0.0586], ["Cs", "4e", 0.3384, 0.148, 0.0507], ["Au", "4e", 0.2882, 0.1022, 0.7495], ["O", "2a", 0, 0, 0]], "relaxed_in": "r²SCAN", "starting_structure": "a calculated one from the Alexandria database"}, "ground_state": {"method": "r²SCAN", "program": "dft", "energy_above_hull_meV_per_atom": 29}, "notes_on_the_results": {"notes": ["By their coarse meshes of k-points, the list's energies can be several meV off.", "The polarisation is averaged over about 0.1 eV, and is negative since it favours the minority spin.", "The magnetic order is undecided, since a rougher run with opposed spins, which are slight within the atomic spheres, ended near or below parallel spins and wasn't followed up. The values are for the lowest of the other states. The moment lies between the atoms. DFT often gives a metal weak moments that the real one lacks, so this one's may not be real.", "No state is clearly lower than this one, of those found from seven collinear starts. The list's distances and energies, per Au, are from rougher runs with fewer k-points, on the structure relaxed from parallel spins. With the two compared states relaxed and with the full k-points, the best other state lies 9.4 meV per Au higher. Most of the moment lies outside the spheres of the atoms that count as magnetic, so these energies aren't couplings between those atoms' spins. One rougher run, whose opposed spins are slight within the atomic spheres, ended 0.4 meV per Au below parallel spins, and isn't counted among the other states. So parallel spins may lead by less or not at all.", "It isn't a half-metal: the minority spin has a gap of 1.72 eV, but the Fermi level lies 0.28 eV above it."]}}